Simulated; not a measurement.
{"formula": "Ba2CrSbO6", "space_group": "Fm-3m", "property": "band gap and magnetic moments under pressure", "method": {"name": "r²SCAN+U (U = 1 eV on Cr), from cells of slightly less and more volume with the shape and atoms relaxed, at 0 K", "program": "dft", "known_error": "In our tests of r²SCAN on nine mostly stiff crystals without moments, the gap's dE/d ln V was on average 1.0 eV from the measured one and its dE/dP 7 meV per GPa, though a soft crystal's error per GPa can be many times that, and those tests say nothing of a magnet's slopes."}, "notes": ["The slopes leave out spin–orbit coupling, which can change them.", "The remaining notes are on the crystal's structure and ground state.", "In our tests on oxides, the gap in r²SCAN with a U missed measured ones by 0.5 eV on average, and was about as often too wide as too narrow.", "r²SCAN+U can choose the wrong magnetic order, or give one to a crystal that really has none."], "structure": {"cell": {"a": 8.066}, "sites": [["Ba", "8c", 0.25, 0.25, 0.25], ["Cr", "4a", 0, 0, 0], ["Sb", "4b", 0.5, 0.5, 0.5], ["O", "24e", 0.2523, 0, 0]], "relaxed_in": "r²SCAN+U (U = 1 eV on Cr)", "starting_structure": "a calculated one from the Alexandria database"}, "values": {"gap_slope_with_pressure_meV_per_GPa": 19.4, "gap_slope_with_log_volume_eV": -3.13, "least_direct_gap_slope_with_log_volume_eV": -3.13, "log_moment_slope_with_log_volume": 0.17, "hydrostatic_bulk_modulus_GPa": 162}, "ground_state": {"method": "r²SCAN+U", "program": "dft", "energy_above_hull_meV_per_atom": 0, "band_gap_eV": 1.6, "band_gap_with_spin_orbit_eV": 1.6, "magnetic_order": "antiferromagnetic"}, "notes_on_the_results": {"notes": ["With 2% less and more volume (steps of 0.02 in ln V), and the shape and atoms relaxed, in the same magnetic order, the pressure changes by +3.39 and −3.08 GPa, which is a bulk modulus of 162 GPa.", "The r²SCAN+U gap changes by +63 meV when squeezed and by −63 meV when stretched, so dE/d ln V is −3.13 eV and dE/dP is 19.4 meV per GPa.", "The gap stays direct, so the least direct gap has nearly the same slope.", "The integral of the spin density's size, which is 0.32 μB per atom, changes by −0.32% when squeezed and by +0.35% when stretched, so d ln m/d ln V is 0.17."]}, "run_times": {"this_property": ["r²SCAN+U relaxation in a fixed cell, 5 runs (20 atoms, 150 k-points, spin-polarised): from 13 s (1 step) to 20 s (3 steps) on 16 vCPUs (AMD EPYC), summing to 82 s.", "r²SCAN+U single point with band energies, 3 runs (20 atoms, 150 k-points, spin-polarised): from 12 s (bands at 27 k-points) to 15 s (bands at 16 k-points) on 16 vCPUs (AMD EPYC), summing to 41 s.", "Together these used 33 vCPU-minutes."]}}